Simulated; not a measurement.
{"formula": "PtSi", "space_group": "Pnma", "property": "relaxed structure and ground state", "method": {"name": "revPBE", "program": "dft", "in_general": "The crystal is relaxed with density functional theory in a plane-wave PAW code, using revPBE, a GGA functional, with spin. DFT starts from a learned potential's guess (PET-MAD or PET-OMat) where that lies near the starting structure, and from the starting structure too where the guess goes far. A few collinear magnetic orders are tried wherever a moment survives, and the relaxation keeps the starting symmetry unless such an order lowers it. All this is at 0 K, for perfectly ordered crystals, without zero-point energy, spin–orbit coupling, a Hubbard U or long-range dispersion forces."}, "structure": {"cell": {"a": 5.675, "b": 3.646, "c": 6.012}, "sites": [["Pt", "4c", 0.0068, 0.25, 0.1939], ["Si", "4c", 0.3218, 0.25, 0.917]], "relaxed_in": "revPBE", "starting_structure": "a measured one from the Crystallography Open Database", "before_relaxation": {"space_group": "Pnma", "cell": {"a": 5.577, "b": 3.587, "c": 5.916}, "sites": [["Pt", "4c", 0.0044, 0.25, 0.1922], ["Si", "4c", 0.323, 0.25, 0.917]]}}, "values": {"volume_Å3_per_atom": 15.55, "density_g_per_cm3": 11.91, "formation_energy_eV_per_atom": -0.651, "band_gap_eV": 0.0, "magnetic_order": "none"}, "measured": ["Measured at an unlisted temperature: a = 5.577 Å, b = 3.587 Å and c = 5.916 Å (Graeber et al., Acta Crystallographica B 29, 1991, 1973; COD 2106969). The relaxed volume is 5.1% larger. In the measured cell, the relaxed fractional coordinates put every atom within 0.02 Å of its measured place."], "notes_on_the_results": {"notes": ["Relaxed PtSi: space group Pnma, 8 atoms in the primitive cell, 15.55 Å³ per atom, 11.91 g/cm³", "Neighbours: Pt has 6 Si at 2.44 to 2.69 Å and 4 Pt (2 at 2.92 and 2 at 2.96 Å). Si has 6 Pt at 2.44 to 2.69 Å and 2 Si at 2.90 Å.", "Formation energy: −0.651 eV per atom, from fcc Pt (space group Fm-3m) and Si (space group Fd-3m).", "Magnetism: no moments. No lower state came from starting with parallel spins.", "Band gap (revPBE): none, so it is a metal. Its electrons could fill whole bands, but these overlap the next by at least 1.55 eV. The density of states at the Fermi level, averaged over about 0.1 eV, is 0.24 per eV per atom."]}, "run_times": {"this_calculation": ["revPBE single point, 5 runs (8 atoms): from 5 s (72 k-points, spin-polarised) to 10 s (672 k-points) on 4 vCPUs (Intel Xeon), summing to 34 s.", "revPBE relaxation (8 atoms, 320 k-points, 7 steps): 16 s on 4 vCPUs (Intel Xeon).", "revPBE relaxation (8 atoms, 672 k-points, 4 steps): 9 s on 16 vCPUs (Intel Xeon).", "revPBE single point with band energies (8 atoms, 350 k-points, bands at 307 k-points): 17 s on 4 vCPUs (Intel Xeon).", "Together these used 6.9 vCPU-minutes."]}}